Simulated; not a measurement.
{"formula": "SiAs", "space_group": "C2/m", "property": "point defect", "of": {"defect": "Ge on As's site", "site": ["As", "4i", 0.3342, 0, 0.3282]}, "method": {"name": "r²SCAN+rVV10 supercell at one k-point, searched from several starting structures in PBEsol, corrected for its size, and set against HSE06's band edges", "program": "VASP 6.6.1, with our DFT code for the band edges and the permittivity, and pydefect 0.10.1 for the correction", "known_error": "Twenty-four acceptors' levels were 0.26 eV from measured ones on average, and mostly too deep; formation energies were 0.5 eV off for Schottky and Frenkel pairs, nearly all in halides, and a like calculation of neutral oxygen vacancies was 0.8 eV off."}, "notes": ["Charges from +1 to −1 were calculated, in a supercell of 48 atoms whose images lie 9.8 Å apart. There, at one mean-value k-point, away from Γ, VASP relaxed nine defect structures with PBEsol, and then, with r²SCAN+rVV10, the best at each charge that the defect held. A relaxation stops, often at its first step in the second functional, once it is predicted to gain under 4 meV more in the first or 8 meV in the second, and that gain is counted. One that runs out of steps may have up to 50 meV left. The size correction (after Kumagai and Oba) uses a static permittivity of 7.7 to 11.7 by axis. Of three sites it is on the one that is lowest at a charge of −1, by 0.03 and 0.08 eV in PBEsol. Its other charges were started only there, and on another site its levels may differ.", "Only the nearest neighbours are listed, so longer bonds may be left out.", "The remaining notes are on the crystal's structure and ground state.", "The gap in r²SCAN+rVV10 is typically 20 to 30% too narrow, by our tests."], "values": {"host_band_gap_eV": 1.52, "stable_charges": [0, -1], "transition_levels": [{"charges": "0/-1", "above_valence_band_eV": 0.28, "below_conduction_band_eV": 1.25}], "formation_energy_with_fermi_level_at_valence_band_top_eV": {"+1": 1.3, "0": 1.12, "-1": 1.4}, "formation_energy_with_fermi_level_in_mid_gap_eV": 0.64, "growth_for_these_energies": {"favours_the_defect": "most", "chemical_potentials_from_elements_at_0_K_eV": {"Ge": 0.0, "As": -0.23}, "in_equilibrium_with": ["elemental Ge", "elemental Si"]}, "unpaired_electrons": {"0": 1, "-1": 0}, "capture_of_a_carrier": {"charge_before": 0, "captures": "electron", "zero_phonon_line_eV": 1.25, "relaxation_energy_eV": 0.29, "mean_phonon_energy_meV": 29, "huang_rhys_factor": 10.0, "classical_barrier_to_nonradiative_capture_eV": 0.81, "emission_peak_if_radiative_eV": 0.96, "emission_width_at_300_K_eV": 0.3}}, "structure": {"cell": {"a": 16.235, "b": 3.67, "c": 9.63, "beta": 107.04}, "sites": [["Si", "4i", 0.0665, 0, 0.0901], ["Si", "4i", 0.2629, 0, 0.7063], ["Si", "4i", 0.368, 0, 0.5853], ["As", "4i", 0.0383, 0, 0.322], ["As", "4i", 0.3342, 0, 0.3282], ["As", "4i", 0.3496, 0, 0.9524]], "relaxed_in": "r²SCAN+rVV10", "starting_structure": "a calculated one from the Open Quantum Materials Database"}, "ground_state": {"method": "r²SCAN+rVV10", "program": "our DFT code", "energy_above_hull_meV_per_atom": 0, "magnetic_order": "none"}, "notes_on_the_results": {"notes": ["Aligned by the mean electrostatic potential, HSE06's valence-band top lies 0.18 eV below r²SCAN+rVV10's, and its conduction-band bottom 0.20 eV above r²SCAN+rVV10's, whose gap is 1.15 eV with the supercell's settings. Unless it is said below, a deep level stays put while those edges move, so its depth changes by that edge's shift.", "No positive state was found to be stable in the gap (though the crossing (+1/0) lies only 0.18 eV inside the valence band).", "At a charge of −1, it has 3 Si at 2.42 Å, where As had 3 Si at 2.38 Å, and lies 0.3 Å off the site. At a charge of 0, with one unpaired electron and 46% of the atoms' spin on one Ge, it has 3 Si at 2.38 Å, where As had 3 Si at 2.38 Å.", "At a charge of 0 the defect can capture an electron from the conduction-band bottom, which frees 1.25 eV. The atoms then move, by 3.0 amu^½ Å in mass-weighted distance, and give 0.29 eV to phonons, so the emission peaks at 0.96 eV. Of that relaxation, 0.02 eV is the correction for the cell's size, mostly for the ions' polarisation beyond it. The motion and its forces are only those within the cell. By the forces that set off that motion, the phonons' mean energy is 29 meV, and so the Huang–Rhys factor is 10.0. That makes the band 0.21 eV wide at half its height in the cold, and 0.30 eV at 300 K. The two states' parabolas cross 0.81 eV up, which is the classical barrier to capture without light. Any error in HSE06's gap passes into these energies. Stiff modes rule the phonons' mean energy, so the Huang–Rhys factor is a lower bound. In our tests in GaN, this method's emission peaks were 0.15 to 0.9 eV too low.", "With the Fermi level less than 0.13 eV below the conduction-band bottom its energy is below zero, so it would form until it had pushed the Fermi level back."]}, "run_times": {"this_property": ["Our DFT code, r²SCAN single point, 2 runs (12 atoms): 6 s (36 k-points) and 26 s (144 k-points) on 4 vCPUs (Intel Xeon).", "Our DFT code, r²SCAN single point with band energies, 5 runs (12 atoms): from 7 s (36 k-points, bands at 15 k-points) to 22 s (36 k-points, bands at 90 k-points) on 4 vCPUs, summing to 61 s.", "Our DFT code, HSE06 single point with band energies (12 atoms, 60 k-points, bands at 4 k-points): 1.9 min on 16 vCPUs (AMD EPYC).", "Our DFT code, r²SCAN DFPT Γ-point phonons, permittivity and Born charges with their ground state (12 atoms, 96 k-points, further k-points of its own for the field's response): 77 s on 16 vCPUs (AMD EPYC).", "pydefect, finite-size charge corrections, 10 runs: 2 to 3 s each on 4 vCPUs (AMD EPYC), summing to 23 s.", "Its runs, timed or not, include those on the perfect crystal, and any on an element, but not those behind its hull of competing phases."]}}